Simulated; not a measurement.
{"formula": "BaAgZr2F11", "space_group": "I4_1/a", "property": "relaxed structure and formation energy", "method": {"name": "r²SCAN", "program": "dft", "known_error": "On oxides and halides in our tests, it missed measured formation enthalpies by 0.07 eV per atom and volumes by 1% on average. Its competing phases and elements may have used any of our builds. Put on one zero, their energies agreed within 0.13 meV per atom in nine of ten, but about one magnetic run in fifty ended in another state."}, "notes": ["A learned potential took the relaxation's first steps, and DFT finished it. No distortion of lower symmetry was looked for, except any that an order of spins or orbitals brings, so the crystal may be unstable against one.", "The hull is built from a list of measured and predicted phases of these elements, in the same method. Most of those were relaxed by a learned potential and then loosely by DFT, which in a few left the potential's cell as it was.", "In our tests the cohesive energies of 22 transition metals missed by 0.4 eV per atom on average, and a compound carries its elements' errors in proportion.", "A label such as F1 counts that element's sites, in the structure's order.", "Our list of phases has no other structure of this formula, so none was compared.", "r²SCAN puts Cu's and Ag's filled d levels too high, so such a compound's gap is typically 1 to 2 eV too narrow, and can close."], "values": {"formation_energy_eV_per_atom": -3.746, "energy_above_hull_meV_per_atom": 0, "cohesive_energy_eV_per_atom": 5.48, "band_gap_eV": 4.09, "gap_is_direct": true, "least_direct_gap_eV": 4.09, "density_g_per_cm3": 5.16, "volume_Å3_per_atom": 13.67, "magnetic_order": "none", "dimensions_of_bonding": 3, "is_polar": false, "nearest_neighbours_Å": {"Zr–F": 2.02, "Ag–F": 2.31, "Ba–F": 2.71}, "neighbours": {"Ag": "6 F (2 at 2.31, 2 at 2.50 and 2 at 2.55 Å) [1 more F at 3.06 Å]", "Ba": "10 F at 2.71 to 2.87 Å", "Zr": "8 F at 2.02 to 2.22 Å [ZrF₈ square antiprism]", "F1": "2 Zr at 2.12 Å (175° apart)", "F2 and F3": "2 Zr at 2.17 to 2.22 Å (115° apart) and 1 Ag at 2.50 to 2.55 Å", "F4 and F6": "1 Zr at 2.02 to 2.06 Å and 2 Ba at 2.71 to 2.87 Å", "F5": "1 Zr at 2.04 Å, 1 Ag at 2.31 Å (Zr–F–Ag 122°) and 1 Ba at 2.72 Å"}, "shortest_distances_of_other_pairs_Å": {"Zr–Zr": 3.7, "Ag–Zr": 3.8}, "lowest_mixture_of_other_formulas": [{"formula": "BaZrF6", "space_group": "P2_1/c", "share_of_atoms": 0.533, "formation_energy_eV_per_atom": -4.173, "structure_is_from": "the Materials Project"}, {"formula": "Ag7Zr6F31", "space_group": "R-3", "share_of_atoms": 0.419, "formation_energy_eV_per_atom": -3.162, "structure_is_from": "the Materials Project"}, {"formula": "ZrF4", "space_group": "P2_1/c", "share_of_atoms": 0.048, "formation_energy_eV_per_atom": -4.045, "structure_is_from": "the Materials Project"}], "energy_above_that_mixture_meV_per_atom": -3}, "structure": {"origin_choice": 2, "cell": {"a": 8.228, "c": 24.222}, "sites": [["Ag", "8e", 0, 0.25, 0.0042], ["Ba", "8e", 0, 0.25, 0.5373], ["Zr", "16f", 0.1407, 0.0351, 0.8739], ["F", "8e", 0, 0.25, 0.372], ["F", "16f", 0.0695, 0.0436, 0.0764], ["F", "16f", 0.0714, 0.036, 0.1738], ["F", "16f", 0.1077, 0.4327, 0.4516], ["F", "16f", 0.123, 0.4452, 0.2999], ["F", "16f", 0.1148, 0.4418, 0.6282]], "relaxed_in": "r²SCAN", "before_relaxation": {"source": "a guess, made by putting other elements into another crystal's structure, and relaxing or resizing it with learned potentials", "space_group": "I4_1/a", "origin_choice": 2, "cell": {"a": 8.273, "c": 24.248}, "sites": [["Ag", "8e", 0, 0.25, 0.0053], ["Ba", "8e", 0, 0.25, 0.538], ["Zr", "16f", 0.1382, 0.0358, 0.8735], ["F", "8e", 0, 0.25, 0.3743], ["F", "16f", 0.0716, 0.0412, 0.0765], ["F", "16f", 0.0735, 0.0395, 0.1733], ["F", "16f", 0.1091, 0.4303, 0.4524], ["F", "16f", 0.1172, 0.441, 0.301], ["F", "16f", 0.1196, 0.4369, 0.6281]]}}, "notes_on_the_results": {"notes": ["Through its 6 F, Ag shares edges with 4 Zr, and corners with 2 Ba and 2 Zr. Through its 10 F, Ba shares a face with 1 Ba, edges with 2 Ba and 4 Zr, and corners with 2 Ag and 2 Zr. Through its 8 F, Zr shares edges with 2 Ag, 2 Ba and 2 Zr, and corners with 1 Ag, 1 Ba and 1 Zr.", "The formation energy is relative to fcc Ag, bcc Ba, ω-Zr (lower in r²SCAN than its usual form) and F₂ molecules.", "The relaxed crystal is itself among the listed phases, one built by analogy with a form of NaBaZr₂F₁₁.", "No moments survive from a start with parallel spins.", "The band gap is direct, at Γ."]}, "run_times": {"relaxation_and_ground_state": ["The learned potential PET-MAD, first guess at the structure, which DFT may not use (60 atoms): 16 s on 4 vCPUs (AMD EPYC).", "r²SCAN single point, 2 runs (60 atoms): 14 s (75 k-points) and 18 s (16 k-points, spin-polarised) on 16 vCPUs (AMD EPYC).", "r²SCAN relaxation (60 atoms, 16 k-points, 5 steps): 35 s on 16 vCPUs (Intel Xeon).", "r²SCAN single point with band energies, 2 runs (60 atoms, 16 k-points): 10 s (bands at 3 k-points) and 33 s (bands at 37 k-points) on 16 vCPUs (AMD EPYC).", "Together these used 30 vCPU-minutes."]}}